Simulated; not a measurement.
{"formula": "Ca3Si8P14", "space_group": "P2_1/c", "property": "point defect", "of": {"defect": "S on P's site", "site": ["P", "4e", 0.4088, 0.1031, 0.2876]}, "method": {"name": "HSE06 supercell at one k-point, with the atoms held where r²SCAN left them after a search in PBEsol, and corrected for its size", "program": "VASP 6.6.1, with our DFT code for the band gap and the permittivities, and pydefect 0.10.1 for the correction", "known_error": "Twenty donors' levels were 0.13 eV from measured ones on average, but the eight deeper than 0.1 eV were 0.3 off and the worst 1.2."}, "notes": ["Charges from +1 to −1 were calculated, in a supercell of 100 atoms whose images lie 12.5 Å apart. There, at one mean-value k-point, away from Γ, VASP relaxed eleven defect structures with PBEsol, and then, with r²SCAN, the best at each charge that the defect held. A relaxation stops, often at its first step in the second functional, once it is predicted to gain under 4 meV more in the first or 8 meV in the second, and that gain is counted. One that runs out of steps may have up to 50 meV left. The size correction (after Kumagai and Oba) uses a static permittivity of 13.0 to 14.6 by axis. Of three sites it is on the one that is lowest at a charge of +1, by 0.60 and 0.61 eV in PBEsol. Its other charges were started only there, and on another site its levels may differ. Of the seven sites that P has, only three were calculated.", "Only the nearest neighbours are listed, so longer bonds may be left out.", "The remaining notes are on the crystal's structure and ground state.", "The gap in r²SCAN is typically 20 to 30% too narrow, by our tests."], "structure": {"cell": {"a": 12.176, "b": 13.566, "c": 6.248, "beta": 90.85}, "sites": [["Ca", "2a", 0, 0, 0], ["Ca", "4e", 0.3322, 0.1542, 0.8254], ["Si", "4e", 0.0834, 0.1872, 0.4632], ["Si", "4e", 0.111, 0.6859, 0.0417], ["Si", "4e", 0.3476, 0.5467, 0.8833], ["Si", "4e", 0.3499, 0.6879, 0.3829], ["P", "4e", 0.141, 0.0537, 0.6422], ["P", "4e", 0.1458, 0.1786, 0.129], ["P", "4e", 0.1628, 0.5471, 0.8732], ["P", "4e", 0.167, 0.6736, 0.3871], ["P", "4e", 0.4088, 0.1031, 0.2876], ["P", "4e", 0.4174, 0.5535, 0.2241], ["P", "4e", 0.4244, 0.6795, 0.7165]], "relaxed_in": "r²SCAN", "starting_structure": "a calculated one from the Materials Project"}, "values": {"host_band_gap_eV": 1.53, "stable_charges": [1, -1], "transition_levels": [{"charges": "+1/-1", "above_valence_band_eV": 1.05, "below_conduction_band_eV": 0.48}]}, "ground_state": {"method": "r²SCAN", "program": "our DFT code", "energy_above_hull_meV_per_atom": 0, "magnetic_order": "none"}, "notes_on_the_results": {"notes": ["VASP then ran HSE06 on three of the defect's structures and on the perfect cell, with the atoms held. Those are the states that were stable in r²SCAN or might become so, and the hybrid hasn't tested any other charge. The valence-band top is the perfect cell's highest level, moved by r²SCAN's step from its k-point to the true top, and the gap of 1.5 eV is HSE06's by our DFT code.", "As the Fermi level rises through the gap, the defect's charge goes from +1 to −1. (+1/−1) lies 1.05 eV above the valence-band top and 0.48 eV below the conduction-band bottom. It takes more than one electron at once (negative U), and there the charge 0 lies 0.11 eV higher.", "Counting from the valence-band top, the study from r²SCAN's energies, in the same gap, has (+1/−1) at 1.00 eV.", "At a charge of +1, it has 1 P at 2.17 Å and 1 Si at 2.21 Å, where P had 1 P at 2.22 Å and 1 Si at 2.25 Å, and lies 0.3 Å off the site. At a charge of −1, it has 1 Si at 2.11 Å, where P had 1 P at 2.22 Å and 1 Si at 2.25 Å (of which 1 P is now 3.14 Å away), and lies 0.6 Å off the site."]}, "run_times": {"this_property": ["Our DFT code, r²SCAN single point (50 atoms, 12 k-points): 9 s on 16 vCPUs (AMD EPYC).", "Our DFT code, HSE06 single point with band energies (50 atoms, 6 k-points, bands at 4 k-points): 3.7 min on 32 vCPUs (AMD EPYC).", "Our DFT code, r²SCAN single point with band energies (50 atoms, 45 k-points, bands at 4 k-points): 20 s on 16 vCPUs (AMD EPYC).", "Our DFT code, r²SCAN DFPT Γ-point phonons, permittivity and Born charges with their ground state (50 atoms, 20 k-points, further k-points of its own for the field's response): 7.1 min on 16 vCPUs (AMD EPYC).", "pydefect, finite-size charge corrections, 12 runs: 1 to 3 s each on 4 vCPUs, summing to 24 s.", "Its runs, timed or not, include those on the perfect crystal, and the semilocal search for the defect's structures."]}}